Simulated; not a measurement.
{"formula": "W4Mn3", "space_group": "P6/mmm", "property": "relaxed structure and formation energy", "method": {"name": "r²SCAN", "program": "dft", "known_error": "On magnetic metals in our tests, it missed measured formation enthalpies by 0.08 eV per atom and volumes by 2% on average. Its competing phases and elements may have used any of our builds. Put on one zero, their energies agreed within 0.13 meV per atom in nine of ten, but about one magnetic run in fifty ended in another state."}, "notes": ["A learned potential took the relaxation's first steps, and DFT finished it. No distortion of lower symmetry was looked for, except any that an order of spins or orbitals brings, so the crystal may be unstable against one.", "The values with spin–orbit coupling rest on a further run, with no atom moved and the spins started along c. All the others leave it out.", "The hull is built from a list of measured and predicted phases of these elements, in the same method. Most of those were relaxed by a learned potential and then loosely by DFT, which in a few left the potential's cell as it was.", "In our tests the cohesive energies of 22 transition metals missed by 0.4 eV per atom on average, and a compound carries its elements' errors in proportion.", "The states at the Fermi level are averaged over about 0.1 eV.", "A label such as W1 counts that element's sites, in the structure's order.", "The formation energy is relative to bcc W and antiferromagnetic δ-Mn (lower in r²SCAN than its usual form).", "Our list of phases has no other structure of this formula, so none was compared.", "r²SCAN can give a metal moments that are too large, or that the real one lacks, and can choose the wrong order."], "caution": "Some of these results are doubtful; see the notes after them.", "structure": {"cell": {"a": 4.841, "c": 4.913}, "sites": [["W", "2c", "1/3", "2/3", 0], ["W", "2e", 0, 0, 0.2477], ["Mn", "3g", 0.5, 0, 0.5]], "relaxed_in": "r²SCAN", "before_relaxation": {"source": "a calculated one from the Alexandria database", "space_group": "P6/mmm", "cell": {"a": 4.8, "c": 4.913}, "sites": [["W", "2c", "1/3", "2/3", 0], ["W", "2e", 0, 0, 0.2491], ["Mn", "3g", 0.5, 0, 0.5]]}}, "values": {"formation_energy_eV_per_atom": 0.141, "energy_above_hull_meV_per_atom": 141, "cohesive_energy_eV_per_atom": 5.8, "band_gap_eV": 0.0, "states_at_fermi_level_per_eV_per_atom": 0.59, "unenhanced_sommerfeld_coefficient_mJ_per_K2_per_mol_of_atoms": 1.38, "density_g_per_cm3": 14.99, "volume_Å3_per_atom": 14.24, "magnetic_order": "antiferromagnetic", "kind_of_order_is_decided_in_this_method": true, "net_moment_μB_per_formula_unit": 0.0, "formation_energy_with_spin_orbit_eV_per_atom": 0.148, "band_gap_with_spin_orbit_eV": 0.0, "states_at_fermi_level_with_spin_orbit_per_eV_per_atom": 0.62, "dimensions_of_bonding": 3, "is_polar": false, "nearest_neighbours_Å": {"Mn–Mn": 2.42, "W–W": 2.43}, "neighbours": {"W1": "9 W (3 at 2.79 and 6 at 3.05 Å) and 6 Mn at 2.83 Å", "W2": "8 W (1 at 2.43, 1 at 2.48 and 6 at 3.05 Å) and 6 Mn at 2.72 Å", "Mn": "4 Mn at 2.42 Å and 8 W (4 at 2.72 and 4 at 2.83 Å) [icosahedron]"}, "lowest_mixture_of_other_formulas": [{"formula": "W", "share_of_atoms": 0.571}, {"formula": "Mn", "share_of_atoms": 0.429}], "energy_above_that_mixture_meV_per_atom": 141}, "notes_on_the_results": {"notes": ["In its magnetic order, a distortion strains the crystal by up to 0.3% and shifts atoms by up to 0.07 Å, which is averaged out in the structure that is given."]}, "run_times": {"relaxation_and_ground_state": ["The learned potential PET-OMat, first guess at the structure, which DFT may not use (7 atoms): 7 s on 4 vCPUs (Intel Xeon).", "r²SCAN single point, 11 runs: from 7 s (7 atoms, 448 k-points, light settings) to 38 s (7 atoms, 1,210 k-points, spin-polarised) on 4 vCPUs (Intel Xeon), summing to 4.0 min.", "r²SCAN single point, 12 runs (14 atoms, spin-polarised): from 8 s (256 k-points, light settings) to 62 s (500 k-points) on 16 vCPUs, summing to 4.7 min.", "r²SCAN relaxation, 7 runs (spin-polarised): from 12 s (7 atoms, 8×8×8 k-mesh, 6 steps) to 71 s (14 atoms, 256 k-points, 8 steps) on 16 vCPUs, summing to 4.8 min.", "r²SCAN single point, 3 runs (7 atoms, spin-polarised, light settings): from 23 s (7×7×7 k-mesh) to 57 s (384 k-points) on 4 vCPUs (Intel Xeon), summing to 2.0 min.", "r²SCAN single point with band energies (14 atoms, 540 k-points, bands at 192 k-points, spin-polarised): 91 s on 16 vCPUs (Intel Xeon).", "r²SCAN single point with density of states (14 atoms, 108 k-points, 864-point k-mesh for the density of states, spin-polarised): 21 s on 16 vCPUs (AMD EPYC).", "r²SCAN+SOC single point with density of states (14 atoms, 108 k-points, 864-point k-mesh for the density of states): 54 s on 16 vCPUs (AMD EPYC).", "Together these used 3.7 vCPU-hours."]}}